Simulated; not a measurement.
{"fragment": "Cl2", "formula": "Cl2", "face": "Mo(110)", "about": "Part of a network of reactions for the thermal atomic layer deposition of Mo on itself. The slab was cut from the crystal at rev-vdW-DF2's lattice (a = 3.149 Å), and is 6.7 Å thick, with its lowest 50% of atoms held. In rev-vdW-DF2's tests of this slab with Cl, CO and an adatom, a finer k-mesh than the energies' moved an energy of adsorption by up to 0.03 eV (1.5%), a wider cell (where the site was the same) by 0.02 eV (0.8%), and more held layers by 0.02 eV (0.9%), where the percentages are of those energies' mean size. ", "method": "Plane-wave PAW DFT. rev-vdW-DF2 made the structures and vibrations, from starts that learned potentials proposed, and r²SCAN+rVV10, optB88-vdW and RPBE are single points on those structures. optB88-vdW is close kin to rev-vdW-DF2, so their agreement shows little, and RPBE has no dispersion, so it binds large fragments too weakly. A star marks what is adsorbed. Each fragment is alone in its cell on a clean face, where a film that grows is crowded and rough. Energies are electronic, with no zero-point energy unless they say so. The slab is Mo64, with its lowest 32 atoms held, in a cell of 1.12 nm² by 22.5 Å, with a dipole correction. Its k-mesh is 2×2 shifted for structures and 3×3 for energies, which are extrapolated from a Gaussian smearing of 0.2 eV. Each energy had a search for lower electronic states. rev-vdW-DF2's also tested for a magnet, and the other methods have spin only where it found one. Free molecules and solids were relaxed in rev-vdW-DF2 too, in cells and meshes of their own, and each method has one cutoff for them and the slab. Atoms count as bonded within 1.22 times the sum of their covalent radii plus 0.1 Å, and hollows of different stacking aren't told apart. Wavenumbers are with the slab held still, so by the reduced mass the stretch of a bond to one of its atoms is too low, by up to about half where that atom is much the lighter.", "search": "The learned potential PET-MAD relaxed 40 starts, which were made by docking it at random sites. Another learned potential relaxed 48 more starts. DFT relaxed 2 of the proposed structures.", "known_errors": ["Against 9 binding energies of H, O and small molecules on Ru, Rh and Ir, derived from measurements, the mean absolute error was 0.33 eV (29% of the mean size) in rev-vdW-DF2, 0.49 (43%) in r²SCAN+rVV10, 0.33 (29%) in optB88-vdW and 0.29 (25%) in RPBE. In rev-vdW-DF2, all of them were too strong. RPBE's error is mostly that of NH₃ and two alkanes, which it binds too weakly or not at all. In rev-vdW-DF2, 7 differences between them of over 0.2 eV (0.61 on average) were 25% off, and 100% had the right sign. So rev-vdW-DF2 missed our pass mark (0.2 eV and 25%, with differences under 50% off and 85% right in sign). Trends between faces are barely tested. No measured case had a halogen, a precursor or a large ligand, or was on Mo or a compound.", "A random 75 early fragments were searched again, about three times as hard and from another seed. In rev-vdW-DF2 that found a state over 0.1 eV lower (3% of a mean formation energy) in 6 of them, by at most 0.8 eV. The larger ones among them had had about 50 to 65 starts on PET-MAD, where later ones have 112."], "first_starts_that_became_something_else_on_PET-MAD": {"2 Cl*": 40}, "outcome": "No minimum was found in which it stays whole. In rev-vdW-DF2 the lowest of its starts relaxed to 2 Cl*.", "run_times": ["a search for a fragment's poses with the learned potential PET-MAD (66 atoms): 56 s on 16 vCPUs (AMD EPYC).", "relaxations with a learned potential, and not DFT (66 atoms): 8 s on one shared H100.", "rev-vdW-DF2 relaxation of a slab, 3 runs (64 to 66 atoms): 29 to 51 s each on 16 vCPUs (AMD EPYC).", "rev-vdW-DF2 single point on a slab, with a search for lower electronic states, 2 runs (64 atoms): 19 to 242 s each on 16 vCPUs (AMD EPYC).", "r²SCAN+rVV10 single point on a slab, with a search for lower electronic states (64 atoms): 123 s on 16 vCPUs (AMD EPYC).", "optB88-vdW single point on a slab, with a search for lower electronic states (64 atoms): 37 s on 16 vCPUs (AMD EPYC).", "RPBE single point on a slab, with a search for lower electronic states (64 atoms): 32 s on 16 vCPUs (AMD EPYC)."]}